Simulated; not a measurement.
{"formula": "SiAsS3", "space_group": "C2/m", "property": "band gap", "method": {"name": "HSE06, without phonons or spin–orbit coupling, but for the values that name the coupling", "program": "dft", "known_error": "In our tests on 150 semiconductors to which it gave 1 to 4 eV, HSE06 missed the measured gap by 0.3 eV on average, and was up to about 1 eV too narrow in ionic ones."}, "notes": ["HSE06's band edges were sought on its k-mesh, at points where the ground state's bands lie at or near their edges, and where its own levels pointed to a narrower gap. So a place that symmetry doesn't fix is usually taken from those bands, and is only rough.", "In our tests on 16 gaps under 4 eV, HSE06 with the coupling was 0.2 eV narrower than measured on average, and it can be 1 eV narrower in an ionic crystal.", "Coordinates of k are in the reciprocal axes of the conventional cell."], "structure": {"cell": {"a": 13.518, "b": 3.459, "c": 9.608, "beta": 96.92}, "sites": [["Si", "4i", 0.0934, 0, 0.3086], ["As", "4i", 0.4088, 0, 0.0438], ["S", "4i", 0.0616, 0, 0.7626], ["S", "4i", 0.1726, 0, 0.1316], ["S", "4i", 0.3669, 0, 0.5594]], "relaxed_in": "r²SCAN+rVV10", "starting_structure": "a calculated one from the Alexandria database"}, "values": {"band_gap_eV": 2.41, "gap_type": "indirect", "valence_top_at": "near k = (0.02, 0.09, −0.49)", "conduction_bottom_at": "zone-boundary point k = (0, 0, 0.5)", "least_direct_gap_eV": 2.44, "least_direct_gap_at": "near k = (0.01, 0.08, 0.5)", "band_gap_with_spin_orbit_eV": 2.36}, "ground_state": {"method": "r²SCAN+rVV10", "program": "dft", "energy_above_hull_meV_per_atom": 97, "band_gap_eV": 1.93, "magnetic_order": "none"}, "notes_on_the_results": {"notes": ["At their nearest, the two edges' k-points lie 0.16 Å⁻¹ apart.", "The gap with spin–orbit coupling is HSE06's, less the 0.05 eV that the coupling takes from the gap in r²SCAN on this structure."]}, "run_times": {"this_property": ["HSE06 single point with band energies (10 atoms, 60 k-points, bands at 7 k-points): 19 s on 16 vCPUs (AMD EPYC).", "r²SCAN single point, 2 runs (10 atoms): 8 s (60 k-points) and 20 s (180 k-points) on 4 vCPUs.", "r²SCAN single point with band energies (10 atoms, 60 k-points, bands at 89 k-points): 7 s on 16 vCPUs (AMD EPYC).", "r²SCAN single point with band energies, 3 runs (10 atoms, 60 k-points): from 10 s (bands at 30 k-points) to 18 s (bands at 59 k-points) on 4 vCPUs, summing to 39 s.", "r²SCAN+SOC single point with band energies (10 atoms, 60 k-points, with a search for the band edges over many further k-points): 16 s on 16 vCPUs (AMD EPYC).", "Together these used 16 vCPU-minutes.", "Of these, the runs added for a study of the band edges with spin–orbit coupling (methods run: r²SCAN, r²SCAN+SOC) used 11 vCPU-minutes.", "A calculation may also rest on runs that weren't added for it."]}}